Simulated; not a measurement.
{"formula": "Sr3Ni3Si7", "space_group": "Amm2", "property": "plasma frequency and Fermi velocity", "method": {"name": "r²SCAN", "program": "The DFT code and BoltzTraP2 26.3.1", "known_error": "In our tests on 28 metals, its plasma frequencies missed the measured ones by 13% in the median and were mostly too high, most of all in the magnets Fe and FeSn, at 1.7 and 2.6 times the measured."}, "notes": ["BoltzTraP2 interpolated the bands from 1169 irreducible k-points. The sums over the Fermi surface are at 300 K, without spin–orbit coupling. The plasma frequency is Drude's, unscreened. All electrons are taken to have one mean free path λ, which isn't calculated. Correlations that make electrons heavier are left out."], "structure": {"cell": {"a": 4.244, "b": 4.074, "c": 26.71}, "sites": [["Sr", "2a", 0, 0, 0], ["Sr", "2a", 0, 0, 0.3652], ["Sr", "2b", 0.5, 0, 0.6817], ["Ni", "2a", 0, 0, 0.132], ["Ni", "2b", 0.5, 0, 0.5467], ["Ni", "2b", 0.5, 0, 0.8145], ["Si", "2a", 0, 0, 0.2191], ["Si", "2a", 0, 0, 0.5904], ["Si", "2a", 0, 0, 0.7749], ["Si", "2b", 0.5, 0, 0.0899], ["Si", "2b", 0.5, 0, 0.2744], ["Si", "2b", 0.5, 0, 0.4581], ["Si", "2b", 0.5, 0, 0.9056]], "relaxed_in": "r²SCAN", "starting_structure": "a calculated one, made by putting other elements into a structure from the Materials Project or the Crystallography Open Database and relaxing it with the learned potential PET-OMat"}, "values": {"plasma_frequency_eV": 3.84, "rms_fermi_velocity_1e5_m_per_s": 5.44, "resistivity_times_mean_free_path_1e-16_ohm_m2": 18.9, "lowest_plasma_frequency_eV": 1.95, "highest_plasma_frequency_eV": 4.7, "resistivity_times_mean_free_path_along_best_axis_1e-16_ohm_m2": 12.8, "resistivity_times_mean_free_path_along_worst_axis_1e-16_ohm_m2": 64.9}, "ground_state": {"method": "r²SCAN", "program": "dft", "energy_above_hull_meV_per_atom": 41, "magnetic_order": "none"}, "notes_on_the_results": {"notes": ["The plasma frequency is 4.70 eV along b, 4.30 along a and 1.95 along c, with a root mean square of 3.84. On their own k-mesh, these sums have 0.34 states per eV and atom at the Fermi level.", "The resistivity times λ is 12.8 × 10⁻¹⁶ Ω m² along b, 15.2 along a and 64.9 along c, with a harmonic mean of 18.9."]}, "run_times": {"this_property": ["r²SCAN single point with band energies, 7 runs (13 atoms, 200 k-points): from 14 s (bands at 85 k-points) to 51 s (bands at 1,169 k-points) on 16 vCPUs (AMD EPYC), summing to 3.4 min.", "BoltzTraP2, band interpolation and Boltzmann transport, 4 runs (13 atoms, 5 bands): from 4 s (468 irreducible k-points) to 12 s (1,169 irreducible k-points) on 4 vCPUs (Intel Xeon), summing to 26 s.", "Together these used 57 vCPU-minutes."]}}